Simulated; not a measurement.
{"formula": "Mn2NbSe6", "space_group": "C2/m", "property": "magnetic ground state among collinear orders", "method": {"name": "r²SCAN+rVV10", "program": "dft", "known_error": "On metals of V to Ni other than oxides and halides in our tests, it told rightly whether a magnet has a net moment or is an antiferromagnet in 82 of 96, made strong magnets' net moments 14% too large on average, and gave moments to 13 of 22 that have no magnetic order. Its competing phases and elements may have used one too. Put on one zero, their energies agreed within 0.13 meV per atom in nine of ten, but about one magnetic run in fifty ended in another state."}, "notes": ["The moments are spins alone, and a site's is that within a sphere whose radius is about 0.4 of its atom's shortest bond.", "A label such as Se1 counts that element's sites, in the structure's order.", "The polarisation is averaged over about 0.1 eV.", "Moments that are too large can reverse the polarisation's sign, as they do in iron.", "In our tests, without rVV10, r²SCAN made most magnetic metals' net moments too large, a few by over half. A weak moment can be several times too large, and even a large one may not be real.", "Without a U, r²SCAN+rVV10 can turn an insulating sulfide or selenide with moments into a metal, as r²SCAN did GaV₄S₈ in our tests, though most such metals had no gap in HSE06 either."], "caution": "Some of these results are doubtful; see the notes after them.", "structure": {"cell": {"a": 13.425, "b": 3.561, "c": 8.561, "beta": 106.36}, "sites": [["Mn", "4i", 0.3322, 0, 0.6672], ["Nb", "2a", 0, 0, 0], ["Se", "4i", 0.1448, 0, 0.5235], ["Se", "4i", 0.1967, 0, 0.1415], ["Se", "4i", 0.4735, 0, 0.2061]], "relaxed_in": "r²SCAN+rVV10", "starting_structure": "a calculated one from the Alexandria database"}, "values": {"magnetic_order": "ferromagnetic", "kind_of_order_is_decided_in_this_method": true, "net_moment_μB_per_formula_unit": 6.83, "magnetisation_T": 0.41, "site_moments_μB": {"Mn": 3.41, "Nb": 0.35, "Se1": -0.18, "Se2": -0.09, "Se3": -0.06}, "spin_polarisation_at_fermi_level_percent": 70, "list_of_orders": [{"order": "parallel spins", "energy_meV_per_magnetic_atom": 0}, {"order": "spins opposed in none of the Mn–Mn pairs at 3.56 Å, half of the Mn–Nb pairs at 5.93 Å and half of the Mn–Mn pairs at 5.98 Å", "energy_meV_per_magnetic_atom": 6.8}, {"order": "spins opposed in none of the Mn–Mn pairs at 3.56 Å, all of the Mn–Nb pairs at 5.93 Å and all of the Mn–Mn pairs at 5.98 Å", "energy_meV_per_magnetic_atom": 13.4}]}, "ground_state": {"method": "r²SCAN+rVV10", "program": "dft", "energy_above_hull_meV_per_atom": 43}, "notes_on_the_results": {"notes": ["By their coarse meshes of k-points, the list's energies can be several meV off.", "This is the lowest state found from 25 collinear starts. The list's distances and energies, per Mn or Nb atom, are from rougher runs with fewer k-points, on the structure relaxed from parallel spins. With the two compared states relaxed and with the full k-points, the best other state of short period lies 10.8 meV per Mn or Nb atom higher. An order that turns over less often, as with two layers up and two down, lies closer to parallel spins, at +5.6 meV per Mn or Nb atom with the full k-points, but isn't counted as the best other state. The list leaves out further states, from +16.8 up."]}}